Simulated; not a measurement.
{"formula": "BaSrCu2Se2F2", "space_group": "P4mm", "property": "point defect", "of": {"defect": "Ba on Sr's site"}, "method": {"name": "HSE06 supercell at one k-point, with the atoms held where r²SCAN left them after a search in PBEsol, and corrected for its size", "program": "VASP 6.6.1, with our DFT code for the band gap and the permittivities, and pydefect 0.10.1 for the correction"}, "notes": ["Charges from +2 to −2 were calculated, in a supercell of 64 atoms whose images lie 11.7 Å apart. There, at one mean-value k-point, away from Γ, VASP relaxed twelve defect structures with PBEsol, and then, with r²SCAN, the best at each charge that the defect held. A relaxation stops, often at its first step in the second functional, once it is predicted to gain under 4 meV more in the first or 8 meV in the second, and that gain is counted. One that runs out of steps may have up to 50 meV left. The size correction (after Kumagai and Oba) uses a static permittivity of 11.9 to 13.1 by axis.", "VASP then ran HSE06 on one of the defect's structures and on the perfect cell, with the atoms held. Those are the states that were stable in r²SCAN or might become so, and the hybrid hasn't tested any other charge. The valence-band top is the perfect cell's highest level, moved by r²SCAN's step from its k-point to the true top, and the gap of 2.5 eV is HSE06's by our DFT code.", "An electron that might trap itself beside it wasn't sought. Only the nearest neighbours are listed, so longer bonds may be left out.", "The remaining notes are on the crystal's structure and ground state.", "r²SCAN puts Cu's and Ag's filled d levels too high, so such a compound's gap is typically 0.6 to 1.1 eV too narrow, and can close."], "caution": "Some of these results are doubtful; see the notes after them.", "values": {"host_band_gap_eV": 2.53, "stable_charges": [0], "transition_levels": []}, "structure": {"cell": {"a": 4.134, "c": 9.022}, "sites": [["Ba", "1a", 0, 0, 0], ["Sr", "1b", 0.5, 0.5, 0.3323], ["Cu", "2c", 0.5, 0, 0.659], ["Se", "1a", 0, 0, 0.501], ["Se", "1b", 0.5, 0.5, 0.8199], ["F", "2c", 0.5, 0, 0.1803]], "relaxed_in": "r²SCAN", "starting_structure": "a calculated one from the Open Quantum Materials Database"}, "ground_state": {"method": "r²SCAN", "program": "our DFT code", "energy_above_hull_meV_per_atom": 6, "magnetic_order": "none"}, "notes_on_the_results": {"notes": ["The defect is neutral at every Fermi level, with no level found in the gap. No positive state was found to be stable in the gap. No negative state was found to be stable in the gap.", "Counting from the valence-band top, the study from r²SCAN's energies, in the same gap, has no level in the gap.", "At a charge of 0, it has 4 F at 2.64 Å and 4 Se at 3.32 Å, where Sr had 4 F at 2.48 Å and 4 Se at 3.30 Å.", "HSE06 often makes so wide a gap too narrow, by a few tenths of an eV or, in the widest, by over 2 eV, so levels may lie further from one edge or both than is given, and one just inside the true gap may be missed."], "on_the_method": {"known_error": "This sort of defect wasn't checked systematically, but donors' levels deeper than 0.1 eV were 0.3 eV from measured ones on average, and anion vacancies' 0.5 eV."}}, "run_times": {"this_property": ["Our DFT code, r²SCAN single point (8 atoms, 64 k-points): 7 s on 4 vCPUs (Intel Xeon).", "Our DFT code, HSE06 single point (8 atoms, 64 k-points): 15 s on 16 vCPUs (AMD EPYC).", "Our DFT code, r²SCAN single point with band energies (8 atoms, 128 k-points, bands at 4 k-points): 12 s on 4 vCPUs (Intel Xeon).", "Our DFT code, r²SCAN DFPT Γ-point phonons, permittivity and Born charges with their ground state (8 atoms, 100 k-points, further k-points of its own for the field's response): 36 s on 16 vCPUs (AMD EPYC).", "pydefect, finite-size charge corrections, 10 runs: 1 to 3 s each on 4 vCPUs, summing to 17 s.", "Its runs, timed or not, include those on the perfect crystal, and the semilocal search for the defect's structures."]}}